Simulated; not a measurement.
{"formula": "V2O5", "space_group": "Pmmn", "property": "core-level binding energy in X-ray photoemission", "of": {"line": "O 1s"}, "method": {"name": "HSE06 without the valence electrons' spin–orbit coupling, with a core electron taken out of one atom in a supercell of 84 atoms, and the valence electrons relaxed (ΔSCF)", "program": "dft", "known_error": "In our tests without moments, this calculation in HSE06 missed 25 measured lines of B to Ti by 0.45 eV on average, mostly on the low side."}, "notes": ["The hole leaves the supercell charged. The DFT code adds 0.39 eV for its periodic images, with the electrons' permittivity of 3.9 to 6.2 that it gives in r²SCAN.", "Counted from the valence band's top, an energy tells as much of that top as of the atom's charge, and a spectrum that is counted from the Fermi level would lie higher.", "The sites of O are numbered as the structure lists them, and a value without a site is the mean over its atoms.", "The energies are the calculation's own, with no measured line to set their scale. In the supercell, the DFT code's search for a lower state of the electrons was off. Satellites, vibrations and surfaces are left out.", "The remaining notes are on the crystal's structure and ground state.", "A real form can lie above another if it is made at high pressure or temperature. DFT can also misrank two forms, as r²SCAN puts rutile above anatase, and hcp Co above bcc.", "In our tests on thirteen oxides of pentavalent V, the gap in r²SCAN was from 13% narrower than the measured one to 30% wider, and more often wider."], "caution": "The crystal's structure or ground state is in some doubt; see the notes after the results.", "structure": {"origin_choice": 2, "cell": {"a": 3.535, "b": 11.563, "c": 4.222}, "sites": [["V", "4e", 0.25, 0.1018, 0.1119], ["O", "2a", 0.25, 0.25, 0.0065], ["O", "4e", 0.25, 0.1032, 0.4852], ["O", "4e", 0.25, 0.5687, 0.9962]], "relaxed_in": "r²SCAN+rVV10", "starting_structure": "a measured one from the Crystallography Open Database"}, "values": {"binding_energy_from_the_valence_band_top_eV": 526.58, "binding_energy_from_the_valence_band_top_by_site_eV": {"O1": 526.39, "O2": 526.78, "O3": 526.47}, "counted_from": "the valence band's top"}, "ground_state": {"method": "r²SCAN+rVV10", "program": "dft", "energy_above_hull_meV_per_atom": 13, "magnetic_order": "none"}, "notes_on_the_results": {"notes": ["The same calculation in plain r²SCAN gives a mean of 527.92 eV. Part of that difference is the core's own, and alike in all of the element's crystals.", "The remaining notes are on the crystal's structure and ground state.", "The crystal's relaxation began in space group Pmn2_1 with 14 atoms in the primitive cell, and ended within 0.03 Å of the higher symmetry of space group Pmmn.", "The crystal lies 13 meV per atom above another structure of this formula, one from our own calculations in space group P4/n."]}, "run_times": {"this_property": ["HSE06 single point (14 atoms, 24 k-points): 9 s on 16 vCPUs (AMD EPYC).", "r²SCAN DFPT permittivity and Born charges with their ground state (14 atoms, 112 k-points, further k-points of its own for the field's response): 11 s on 16 vCPUs (AMD EPYC).", "pydefect, image-charge correction: 2 s on 4 vCPUs (AMD EPYC).", "HSE06 ΔSCF core-level binding energy from a ground state and a spin-polarised core-hole run, 3 runs (84 atoms, 4 k-points): 26 to 34 min each on 32 vCPUs (AMD EPYC), summing to 88 min.", "r²SCAN+rVV10 single point (14 atoms, 24 k-points): 4 s on 4 vCPUs (AMD EPYC).", "r²SCAN single point (14 atoms, 24 k-points): 6 s on 4 vCPUs (AMD EPYC).", "r²SCAN ΔSCF core-level binding energy from a ground state and a spin-polarised core-hole run, 3 runs (84 atoms, 4 k-points): 63 to 75 s each on 16 vCPUs (AMD EPYC), summing to 3.4 min.", "Together these used 48 vCPU-hours."]}}